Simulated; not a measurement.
{"formula": "PbSb2Te4", "space_group": "R-3m", "property": "Seebeck coefficient against doping and temperature", "of": {"carriers": "electrons"}, "method": {"name": "Boltzmann equation at a constant relaxation time, on r²SCAN's bands with spin–orbit coupling and without rVV10", "program": "The DFT code and BoltzTraP2 26.3.1", "known_error": "In our tests on six undoped semimetals at 300 K, it had the wrong sign in four, and missed the measured coefficients by 9 to 177 μV/K. In later tests with the DFT code on ScAs and WSi₂, whose bands overlap by over 1 eV, it had the right signs, and missed their small coefficients by up to 7 μV/K. In our tests on 18 doped crystals with gaps under 1 eV in r²SCAN, it missed 76 measured coefficients by 24 μV/K in the median, and nine in ten by under 100. Our checks add no k-points between the lines that a note describes, so a value can occasionally be off by several times what they show, above all where many bands cross near an edge, as in a supercell. The valence and conduction bands come so close near the Fermi level that the interpolation may not follow them, which our checks wouldn't show. That can put the mean conductivities about 10% off, the first set's mean coefficients about 10% or 10 μV/K, whichever is more, and the other values perhaps further."}, "notes": ["Each mass is that of one parabolic band with as many electrons and the same conductivity or Seebeck coefficient. Those are of the electrons alone, and count the undoped crystal's own among them.", "The values without an axis are for grains of all orientations side by side.", "While one sign of carrier conducts, the coefficient depends on how the relaxation time changes with energy, and not on its length. The second set of values has scattering in proportion to the density of states, which in doped crystals missed measurements by more, nearly always falling short, and sometimes had the wrong sign.", "Doping only moves the Fermi level in the static crystal's bands, which is crude at 10²¹ per cm³. Phonon drag and polarons are left out, and whether the crystal can be so doped or so heated isn't calculated.", "The remaining notes are on the crystal's structure and ground state.", "Without spin–orbit coupling, the gap in r²SCAN+rVV10 of a compound of Pb, Bi or Po can be far wider than the real one, as it is in PbTe and Bi₂Te₃.", "With spin–orbit coupling a gap in r²SCAN+rVV10 is usually too narrow, so it needn't be nearer the real one than the gap without."], "caution": "Some of these results are doubtful; see the notes after them.", "structure": {"cell": {"a": 4.363, "c": 42.3}, "sites": [["Pb", "3a", 0, 0, 0], ["Sb", "6c", 0, 0, 0.4265], ["Te", "6c", 0, 0, 0.132], ["Te", "6c", 0, 0, 0.2862]], "relaxed_in": "r²SCAN+rVV10", "starting_structure": "a calculated one from the Materials Project"}, "values": {"net_doping_per_cm3": [1e+18, 1e+19, 1e+20, 1e+21], "seebeck_coefficient_microvolt_per_K": {"300 K": [-147, -107, -35, null], "600 K": [-16, -137, -102, null], "900 K": [6, -55, -171, null]}, "seebeck_coefficient_with_scattering_by_density_of_states_microvolt_per_K": {"300 K": [null, 12, -8, null], "600 K": [-14, null, -10, null], "900 K": [-17, null, -9, null]}, "seebeck_coefficient_by_axis_microvolt_per_K": {"a": {"300 K": [null, -108, -33, null], "600 K": [-31, -139, -93, null], "900 K": [-9, -63, -154, null]}, "c": {"300 K": [null, -98, -74, null], "600 K": [216, -82, -240, null], "900 K": [134, 28, -318, null]}}, "conductivity_over_relaxation_time_1e18_per_ohm_m_s": {"300 K": [0.41, 2.0, 9.8, null], "600 K": [1.2, 1.9, 9.5, null], "900 K": [3.2, 3.4, 9.1, null]}, "conductivity_over_relaxation_time_by_axis_1e18_per_ohm_m_s": {"a": {"300 K": [0.6, 2.9, 14, null], "600 K": [1.7, 2.7, 13, null], "900 K": [4.4, 4.6, 12, null]}, "c": {"300 K": [null, 0.15, 1.4, null], "600 K": [0.21, 0.21, 1.8, null], "900 K": [0.99, 0.93, 2.8, null]}}, "undoped_seebeck_coefficient_microvolt_per_K": {"300 K": -22, "600 K": 10, "900 K": 13}, "undoped_seebeck_coefficient_with_scattering_by_density_of_states_microvolt_per_K": {"300 K": -10, "600 K": -14, "900 K": -17}, "undoped_seebeck_coefficient_by_axis_microvolt_per_K": {"a": {"300 K": null, "600 K": -5, "900 K": -2}, "c": {"300 K": null, "600 K": 248, "900 K": 145}}, "undoped_conductivity_over_relaxation_time_1e18_per_ohm_m_s": {"300 K": 0.26, "600 K": 1.2, "900 K": 3.2}, "undoped_conductivity_over_relaxation_time_by_axis_1e18_per_ohm_m_s": {"a": {"300 K": null, "600 K": 1.7, "900 K": 4.3}, "c": {"300 K": null, "600 K": 0.22, "900 K": 1.0}}, "undoped_carriers_of_each_sign_per_cm3": {"300 K": 3.6e+17, "600 K": 4e+18, "900 K": 1.6e+19}, "fermi_level_above_the_conduction_band_bottom_eV": {"300 K": [0.03, 0.12, 0.3, null], "600 K": [0.03, 0.08, 0.27, null], "900 K": [0.04, 0.07, 0.23, null]}, "conductivity_mass_in_electron_masses": {"300 K": [0.083, 0.14, 0.29, null], "600 K": [0.16, 0.18, 0.3, null], "900 K": [0.24, 0.25, 0.32, null]}, "seebeck_mass_in_electron_masses": {"300 K": [0.1, 0.18, 0.25, null], "600 K": [0.2, 0.23, 0.4, null], "900 K": [0.35, 0.37, 0.59, null]}, "highest_power_factor_over_relaxation_time_1e10_W_per_m_K2_s": {"300 K": 21, "600 K": 62, "900 K": 99}, "doping_at_that_power_factor_per_cm3": {"300 K": 5e+20, "600 K": 6e+20, "900 K": 8e+20}, "seebeck_coefficient_at_that_power_factor_microvolt_per_K": {"300 K": -76, "600 K": -117, "900 K": -134}, "with_a_coefficient_of_at_least_100_microvolt_per_K": {"highest_power_factor_over_relaxation_time_1e10_W_per_m_K2_s": {"300 K": 2.4}, "doping_at_that_power_factor_per_cm3": {"300 K": 1e+19}, "seebeck_coefficient_at_that_power_factor_microvolt_per_K": {"300 K": -101}}, "gap_of_these_bands_eV": 0.0}, "ground_state": {"method": "r²SCAN+rVV10", "program": "dft", "energy_above_hull_meV_per_atom": 7, "magnetic_order": "none"}, "notes_on_the_results": {"notes": ["The undoped crystal's own electrons and holes change the coefficient by 10 μV/K or more up to 10¹⁸ per cm³ at 300 K, up to 10¹⁹ at 600 K and up to 10²⁰ at 900 K, and the second set's often at heavier doping and lower temperature too. Those values, of which some even have their sign reversed, hang on the gap, and on giving electrons and holes the same relaxation time. r²SCAN can close a real gap. HSE06 gives these bands a gap of 0.12 eV.", "The bands have next to no gap or overlap, against a gap of 0.49 eV without spin–orbit coupling. A narrow gap or an overlap can change much with the method, and these results with it.", "The sums count the calculated bands' states within 1.2 eV of the band edges, with BoltzTraP2's limit on the Fermi function's argument (fd._FD_XMAX) set to 60. For the second set, our script finds the mean squared velocity at each energy in bins of 0.005 meV, on up to eight randomly shifted k-meshes.", "BoltzTraP2 interpolated the bands from 1,983 k-points that symmetry leaves distinct, and misses further points near the edges by about 1 meV. The crystal's lattice planes lie up to 14.1 Å apart, so each k-point near a band edge was put on a line of 16 across the zone, at right angles to those planes. As a check, the sums were repeated with lines of half as many, and with a Fourier series that is smoother from one line to the next, and on a coarser mesh of the interpolated bands, each time with other random shifts. That changes the given tables of Seebeck coefficients and conductivities by 5% or less, with a coefficient's size taken as at least 86 μV/K and at most 500. Any that it changes by over 5%, or doesn't give, is null, as is an axis's coefficient wherever its conductivity is. So is any mass or power factor that rests on one, or itself changes by over 10%, or whose best doping isn't settled.", "The undoped values hang on the gap, and the coefficient above all on the assumption that electrons and holes have the same relaxation time. At 600 and 900 K the two sets disagree even in its sign, so the bands alone don't settle it.", "A Seebeck coefficient is also null where the Fermi level would lie over 0.5 eV beyond the gap, which wasn't calculated.", "The highest power factor is sought among the dopings of 10¹⁷ to 10²¹ per cm³ that give the coefficient the carriers' own sign, and leave the Fermi level within 0.5 eV of the gap. At 300, 600 and 900 K it is still rising at one of those limits. At 300 K its coefficient is under 100 μV/K in size, so the carriers' own conduction of heat would leave a poor thermoelectric."]}, "run_times": {"this_property": ["r²SCAN single point, 2 runs (7 atoms): 6 s (49 k-points) and 10 s (196 k-points) on 4 vCPUs (AMD EPYC).", "r²SCAN single point with band energies, 2 runs (7 atoms, 98 k-points): 12 s (bands at 43 k-points) and 20 s (bands at 89 k-points) on 4 vCPUs (AMD EPYC).", "r²SCAN+SOC single point with band energies, 4 runs (7 atoms, 100 k-points): from 7 s (bands at 24 k-points) to 25 s (bands at 78 k-points) on 16 vCPUs (AMD EPYC), summing to 81 s.", "r²SCAN+SOC single point with band energies, 7 runs (7 atoms, 100 k-points): from 31 s to 1.9 min (both of those: bands at 247 k-points) on 16 vCPUs (Intel Xeon), summing to 7.3 min.", "BoltzTraP2, band interpolation and Boltzmann transport, 4 runs (7 atoms, 8 bands): from 33 s (1,003 irreducible k-points) to 75 s (1,983 irreducible k-points) on 4 vCPUs (AMD EPYC), summing to 3.5 min.", "Together these used 2.6 vCPU-hours."]}}